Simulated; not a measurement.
{"series": "The Σ5 (210)[001] symmetric tilt boundary in fcc crystals", "what_changes": "the crystal", "about": "These values are gathered from the members' own records, and the series may have further members that aren't given here. A pair of members is compared in the methods that have both. The methods disagree on it if two put it in opposite orders, each by more than any stated margin, and it's otherwise too close to tell if one is within that margin. Signs are counted likewise. A percentage is null where the mean size is within the margin. Agreement between methods doesn't show that they're right.", "quantities": [{"quantity": "the boundary's energy, in J/m²", "methods_and_checks": [{"for": ["Ag", "Al", "Au", "Cu", "Ir", "Rh"], "about": "DFT at 0 K in the DFT code, on the lowest form that a search with potentials found, but for any that was set aside. r²SCAN relaxed it, and PBEsol and RPBE are single points, scaled to their own bulk volumes. The parted faces keep the boundary's repeat, with no larger reconstruction, and may keep part of the boundary. This sort missed its lab check, of clean boundaries in metals. The median of three of our higher-energy boundaries stood for a polycrystal. The energies were measured hot, and ours are at 0 K. Works of separation are unchecked."}, {"for": ["Co", "Ni", "Pd", "Pt"], "about": "DFT at 0 K in the DFT code, on the lowest form that a search with potentials found, but for any that was set aside. The parted faces keep the boundary's repeat, with no larger reconstruction, and may keep part of the boundary. This sort missed its lab check, of clean boundaries in metals. The median of three of our higher-energy boundaries stood for a polycrystal. The energies were measured hot, and ours are at 0 K. Works of separation are unchecked."}], "members": [{"member": "Ag", "r²SCAN": 0.581, "PBEsol": 0.707, "RPBE": 0.462}, {"member": "Al", "r²SCAN": 0.65, "PBEsol": 0.57, "RPBE": 0.497}, {"member": "Au", "r²SCAN": 0.393, "PBEsol": 0.555, "RPBE": 0.324}, {"member": "Co"}, {"member": "Cu", "r²SCAN": 0.998, "PBEsol": 1.052, "RPBE": 0.813}, {"member": "Ir", "r²SCAN": 1.634, "PBEsol": 1.799, "RPBE": 1.504}, {"member": "Ni"}, {"member": "Pd"}, {"member": "Pt"}, {"member": "Rh", "r²SCAN": 1.457, "PBEsol": 1.627, "RPBE": 1.318}]}, {"quantity": "the work of separation, in J/m²", "methods_and_checks": [{"for": ["Ag", "Al", "Au", "Cu", "Ir", "Rh"], "about": "DFT at 0 K in the DFT code, on the lowest form that a search with potentials found, but for any that was set aside. r²SCAN relaxed it, and PBEsol and RPBE are single points, scaled to their own bulk volumes. The parted faces keep the boundary's repeat, with no larger reconstruction, and may keep part of the boundary. This sort missed its lab check, of clean boundaries in metals. The median of three of our higher-energy boundaries stood for a polycrystal. The energies were measured hot, and ours are at 0 K. Works of separation are unchecked."}, {"for": ["Co", "Ni", "Pd", "Pt"], "about": "DFT at 0 K in the DFT code, on the lowest form that a search with potentials found, but for any that was set aside. The parted faces keep the boundary's repeat, with no larger reconstruction, and may keep part of the boundary. This sort missed its lab check, of clean boundaries in metals. The median of three of our higher-energy boundaries stood for a polycrystal. The energies were measured hot, and ours are at 0 K. Works of separation are unchecked."}], "members": [{"member": "Ag", "r²SCAN": 1.65, "PBEsol": 1.77, "RPBE": 0.93}, {"member": "Al", "r²SCAN": 1.67, "PBEsol": 1.81, "RPBE": 1.36}, {"member": "Au", "r²SCAN": 1.65, "PBEsol": 1.88, "RPBE": 0.92}, {"member": "Co"}, {"member": "Cu", "r²SCAN": 2.86, "PBEsol": 3.0, "RPBE": 1.99}, {"member": "Ir", "r²SCAN": 5.07, "PBEsol": 5.34, "RPBE": 4.14}, {"member": "Ni"}, {"member": "Pd"}, {"member": "Pt"}, {"member": "Rh", "r²SCAN": 4.15, "PBEsol": 4.48, "RPBE": 3.26}]}, {"quantity": "the excess volume, in Å³/Å²", "methods_and_checks": [{"for": ["Ag", "Al", "Au", "Cu", "Ir", "Rh"], "about": "DFT at 0 K in the DFT code, on the lowest form that a search with potentials found, but for any that was set aside. r²SCAN relaxed it, and PBEsol and RPBE are single points, scaled to their own bulk volumes. The parted faces keep the boundary's repeat, with no larger reconstruction, and may keep part of the boundary. This sort missed its lab check, of clean boundaries in metals. The median of three of our higher-energy boundaries stood for a polycrystal. The energies were measured hot, and ours are at 0 K. Works of separation are unchecked."}, {"for": ["Co", "Ni", "Pd", "Pt"], "about": "DFT at 0 K in the DFT code, on the lowest form that a search with potentials found, but for any that was set aside. The parted faces keep the boundary's repeat, with no larger reconstruction, and may keep part of the boundary. This sort missed its lab check, of clean boundaries in metals. The median of three of our higher-energy boundaries stood for a polycrystal. The energies were measured hot, and ours are at 0 K. Works of separation are unchecked."}], "members": [{"member": "Ag", "r²SCAN": 0.32}, {"member": "Al", "r²SCAN": 0.49}, {"member": "Au", "r²SCAN": 0.35}, {"member": "Co"}, {"member": "Cu", "r²SCAN": 0.35}, {"member": "Ir", "r²SCAN": 0.4}, {"member": "Ni"}, {"member": "Pd"}, {"member": "Pt"}, {"member": "Rh", "r²SCAN": 0.38}]}]}